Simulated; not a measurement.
{"formula": "HgZnS2", "space_group": "P-4m2", "property": "point defect", "of": {"defect": "Zn on Hg's site"}, "method": {"name": "r²SCAN supercell at one k-point, searched from several starting structures in PBEsol, corrected for its size, and set against HSE06's band edges", "program": "VASP 6.6.1, with our DFT code for the band edges and the permittivity, and pydefect 0.10.1 for the correction"}, "notes": ["Charges from +2 to −2 were calculated, in a supercell of 48 atoms whose images lie 10.6 Å apart. There, at one mean-value k-point, away from Γ, VASP relaxed 16 defect structures with PBEsol, and then, with r²SCAN, the best at each charge that the defect held. A relaxation stops, often at its first step in the second functional, once it is predicted to gain under 4 meV more in the first or 8 meV in the second, and that gain is counted. One that runs out of steps may have up to 50 meV left. The size correction (after Kumagai and Oba) uses a static permittivity of 11.9 to 17.4 by axis.", "An electron that might trap itself beside it wasn't sought. Only the nearest neighbours are listed, so longer bonds may be left out."], "caution": "Some of these results are doubtful; see the notes after them.", "values": {"host_band_gap_eV": 1.54, "stable_charges": [0], "transition_levels": [], "formation_energy_with_fermi_level_at_valence_band_top_eV": {"+2": 0.45, "0": -0.05}, "formation_energy_with_fermi_level_in_mid_gap_eV": -0.05, "growth_for_these_energies": {"favours_the_defect": "most", "chemical_potentials_from_elements_at_0_K_eV": {"Zn": -1.48, "Hg": 0.0}, "in_equilibrium_with": ["the phases into which the crystal would decompose, in its place", "solid HgS from the Materials Project", "solid ZnS from the Materials Project"]}}, "structure": {"cell": {"a": 3.963, "c": 5.744}, "sites": [["Hg", "1a", 0, 0, 0], ["Zn", "1c", 0.5, 0.5, 0.5], ["S", "2g", 0, 0.5, 0.28]], "relaxed_in": "r²SCAN", "starting_structure": "a calculated one from the Open Quantum Materials Database"}, "ground_state": {"method": "r²SCAN", "program": "our DFT code", "energy_above_hull_meV_per_atom": 34, "magnetic_order": "none"}, "notes_on_the_results": {"notes": ["Aligned by the mean electrostatic potential, HSE06's valence-band top lies 0.38 eV below r²SCAN's, and its conduction-band bottom 0.24 eV above r²SCAN's, whose gap is 0.91 eV with the supercell's settings. These values leave out spin–orbit coupling, which narrows the ground state's gap by 0.02 eV. Unless it is said below, a deep level stays put while those edges move, so its depth changes by that edge's shift.", "The defect is neutral at every Fermi level, with no level in the gap. No positive state was found to be stable in the gap (though the crossing (+2/0) lies only 0.25 eV inside the valence band).", "At a charge of 0, it has 4 S at 2.37 Å, where Hg had 4 S at 2.55 Å.", "At a charge of +2 it or the atoms near it can rearrange, but the best such structure that was found misses being stable by 0.50 eV where it comes nearest: it has 4 S at 2.24 to 2.45 Å, where Hg had 4 S at 2.55 Å, and lies 0.5 Å off the site, and 2 S atoms have moved 0.9 Å off their sites, and two S have formed a bond of 2.14 Å.", "These energies put the crystal 34 meV per atom above its competing phases of other formulas, so it is taken as level with them, which narrows the chemical potentials' range or fixes them.", "When neutral it costs about nothing, so it mixes freely with the host.", "The remaining notes are on the crystal's structure and ground state.", "Learned potentials relaxed some other structures of this formula and put them higher, and DFT didn't calculate them, so one may still be lower.", "Without spin–orbit coupling, a narrow gap in r²SCAN of a compound of Sb, Te, Hg or Tl can be too wide as well as too narrow."], "on_the_method": {"known_error": "This sort of defect wasn't checked systematically, but donors' levels deeper than 0.1 eV were 0.4 eV from measured ones on average, and anion vacancies' 0.6 eV; formation energies were 0.5 eV off for Schottky and Frenkel pairs, nearly all in halides, and a like calculation of neutral oxygen vacancies was 0.8 eV off."}}, "run_times": {"this_property": ["Our DFT code, r²SCAN single point (4 atoms, 96 k-points): 6 s on 4 vCPUs (AMD EPYC).", "Our DFT code, HSE06 single point with band energies (4 atoms, 245 k-points, bands at 2 k-points): 23 s on 16 vCPUs (AMD EPYC).", "Our DFT code, r²SCAN single point with band energies (4 atoms, 216 k-points, bands at 4 k-points): 6 s on 4 vCPUs (AMD EPYC).", "Our DFT code, r²SCAN DFPT Γ-point phonons, permittivity and Born charges with their ground state (4 atoms, 256 k-points, 864-point k-mesh for the density and further k-points of its own for the field's response): 69 s on 4 vCPUs (AMD EPYC).", "pydefect, finite-size charge corrections, 13 runs: 2 to 3 s each on 4 vCPUs (AMD EPYC), summing to 27 s.", "Its runs, timed or not, include those on the perfect crystal, and any on an element, but not those behind its hull of competing phases."]}}